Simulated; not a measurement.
{"formula": "CaCu2Sb2", "space_group": "P4/nmm", "property": "orbital make-up of the electronic states", "method": {"name": "r²SCAN, with Löwdin's projections of the states", "program": "our DFT code", "known_error": "In our tests on 61 crystals, our DFT code and VASP agreed within 0.05 eV on a centre and 1 point on a share nine times in ten, but another choice of orbitals often changes a share by 10 to 60% of itself, and typically moves a centre by 0.1 eV, or by 0.3 for an early metal's d and 0.7 for a metal's p."}, "notes": ["Our DFT code projects the states on free atoms' orbitals, made orthogonal by Löwdin's method, and our own script averages over energy, so counts and shares are approximate.", "A shell's centre is the mean energy of the middle 80% of its filled states, over all its element's atoms, and its marks are the means around their 10% and 90% points. Its count includes its share of the bonds, so a formally empty shell has one too.", "Energies are from the Fermi level, and states are counted down to −12 eV, or −17 for Sb 5s and Sb 5p. A shell may have gaps between its marks, so its centre is a mean and needn't be a level. Weight in a distant band can pull a mark far out, and the centre too.", "Densities of states are of both spins, and are converged to about 5%, except beside narrow peaks and in dips. Those at the Fermi level are averaged over about 0.1 eV, so beside a steep edge they take in its tail.", "The rest of the states lies in shells that aren't named, such as most elements' outer s, or in no orbital, as between the atoms. Most metals' empty p shells aren't projected on, so their neighbours' counts and shares take in part of that weight.", "The empty d shell of Ca is projected on for the shares, and not for the counts.", "The d shell of Ca is wide enough to take in part of the neighbours' states, so its weight at the Fermi level can be too high.", "These states are calculated without spin–orbit coupling, which would split Sb 5p."], "caution": "The crystal's structure or ground state is in some doubt; see the notes after the results.", "values": {"filled_shells": {"Cu 3d": {"electrons_per_atom": 9.8, "centre_eV": -3.31, "lower_mark_eV": -4.3, "upper_mark_eV": -2.2}, "Sb 5s": {"electrons_per_atom": 1.7, "centre_eV": -9.76, "lower_mark_eV": -11.8, "upper_mark_eV": -3.8}, "Sb 5p": {"electrons_per_atom": 4.1, "centre_eV": -3.44, "lower_mark_eV": -6.2, "upper_mark_eV": -0.8}}, "states_at_the_fermi_level_per_eV_per_atom": 0.25, "mean_states_per_eV_per_atom_in_ranges_from_the_fermi_level": {"−1.5 to 0 eV": 0.4, "−0.3 to 0 eV": 0.29, "0 to 0.3 eV": 0.21, "0 to 1.5 eV": 0.17}, "shares_at_the_fermi_level_percent": {"Sb 5p": 59, "Cu 3d": 17, "Ca 3d": 11, "Sb 5s": 6, "the rest": 7}, "states_at_the_fermi_level_per_eV_per_atom_of_its_element": {"Ca 3d": 0.14, "Cu 3d": 0.11, "Sb 5s": 0.034, "Sb 5p": 0.37}}, "structure": {"origin_choice": 2, "cell": {"a": 4.448, "c": 10.877}, "sites": [["Ca", "2c", 0.25, 0.25, 0.2308], ["Cu", "2a", 0.75, 0.25, 0], ["Cu", "2c", 0.25, 0.25, 0.6366], ["Sb", "2b", 0.75, 0.25, 0.5], ["Sb", "2c", 0.25, 0.25, 0.8674]], "relaxed_in": "r²SCAN", "starting_structure": "a calculated one from the Open Quantum Materials Database"}, "ground_state": {"method": "r²SCAN", "program": "our DFT code", "energy_above_hull_meV_per_atom": 44, "magnetic_order": "none"}, "notes_on_the_results": {"notes": ["Within 1.5 eV of the Fermi level the density of states, per eV and atom and averaged over about 0.1 eV, is highest (0.60) at the lower end of that range. Within 1.5 eV of the Fermi level it is lowest (0.10) at +0.70 eV.", "The remaining notes are on the crystal's structure and ground state.", "Learned potentials relaxed some other structures of this formula and put them higher, and DFT didn't calculate them, so one may still be lower."]}, "run_times": {"this_property": ["Our DFT code, r²SCAN single point with density of states, 2 runs (10 atoms, 256 k-points, 1,350-point k-mesh for the density of states): 20 to 21 s each on 16 vCPUs (AMD EPYC).", "Of these, the runs added for the analysis of the shells (methods run: r²SCAN) used 5.6 vCPU-minutes.", "Of these, the runs added for the analysis of the Fermi level (methods run: r²SCAN) used 5.3 vCPU-minutes.", "A calculation may also rest on runs that weren't added for it."]}}